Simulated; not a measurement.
{"step": "Rh(MeCp)* + H* → Rh* + MeCpH*", "abbreviations": {"MeCpH": "1-methylcyclopentadiene, C6H8", "MeCp": "methylcyclopentadienyl, C6H7"}, "face": "Rh(111)", "about": "Part of a network of reactions for the thermal atomic layer deposition of Rh on itself. The slab was cut from the crystal at rev-vdW-DF2's lattice (a = 3.811 Å), and is 6.6 Å thick, with its lowest 50% of atoms held. In rev-vdW-DF2's tests of this slab with Cl, CO and an adatom, a finer k-mesh than the energies' moved an energy of adsorption by up to 0.01 eV (0.6%), a wider cell (where the site was the same) by 0.04 eV (2.1%), and more held layers by 0.06 eV (3.0%), where the percentages are of those energies' mean size. The clean slab has no moment in rev-vdW-DF2, but r²SCAN+rVV10 has a magnetic state that is 3 meV an atom lower, which isn't used.", "method": "Plane-wave PAW DFT in our DFT code. rev-vdW-DF2 made the structures and vibrations, from starts that learned potentials proposed, and r²SCAN+rVV10, optB88-vdW and RPBE are single points on those structures. optB88-vdW is close kin to rev-vdW-DF2, so their agreement shows little, and RPBE has no dispersion, so it binds large fragments too weakly. A star marks what is adsorbed. Each fragment is alone in its cell on a clean face, where a film that grows is crowded and rough. Energies are electronic, with no zero-point energy unless they say so. The slab is Rh64, with its lowest 32 atoms held, in a cell of 1.01 nm² by 25 Å, with a dipole correction. Its k-mesh is 2×2 shifted for structures and 3×3 shifted for energies, which are extrapolated from a Gaussian smearing of 0.2 eV. Each energy had a search for lower electronic states. rev-vdW-DF2's also tested for a magnet, and the other methods have spin only where it found one. Wavenumbers are with the slab held still, so by the reduced mass the stretch of a bond to one of its atoms is too low, by up to about half where that atom is much the lighter. Reactants and products are each at their lowest found, and apart, from runs that aren't among those timed here. Atoms count as bonded within 1.22 times the sum of their covalent radii plus 0.1 Å, and hollows of different stacking aren't told apart.", "search": "The learned potential PET-MAD began 32 scans, and refined the lowest. Another learned potential climbed from 32 copies of the lowest tops. DFT tried 1 of the lowest paths, and a lower one may exist. Moves between sites and conformers are taken to be faster than the step. One calculator jumped between all these structures, which is the likely cause of any warning on its trajectory's energy.", "known_errors": ["Against 15 barriers of small molecules on Ru, Rh, Ir and NiAl, derived from measurements (three are those of functionals that match molecular beams, one of them RPBE), the mean absolute error was 0.41 eV (46% of the mean size) in rev-vdW-DF2, 0.50 (55%) in r²SCAN+rVV10, 0.35 (39%) in optB88-vdW and 0.16 (18%) in RPBE. On average rev-vdW-DF2 put the 7 from the gas 0.56 eV (77%) too low, the 5 splittings on the surface 0.29 eV (31%) too low and the 3 recombinations 0.28 eV (22%) too high. In rev-vdW-DF2, 29 differences between them of over 0.2 eV (0.87 on average) were 58% off, and 86% had the right sign. So rev-vdW-DF2 missed our pass mark (0.2 eV and 25%, with differences under 50% off and 85% right in sign). RPBE met it. Trends between faces are barely tested. No measured case had a halogen, a precursor or a large ligand, or was on Mo or a silicide.", "In all 26 whole reactions that were checked against tabulated enthalpies (of metal halides, carbonyls and RuO₄), all four methods put the way from the gaseous precursor to the film too far uphill, by a mean 1.6 to 1.9 eV a molecule (47% to 57% of the mean size). Their spread doesn't show this error, and how it's shared among the steps is unknown.", "A random 162 steps were searched again on PET-MAD alone, about three times as hard and from another seed. In rev-vdW-DF2 its top was over 0.1 eV lower (about 14% of a typical barrier) in 24, and that much higher in 11. Only 10 of the lower ones were converged saddles that lead to the products, and those were at most 0.5 eV lower.", "As a test of the program alone, VASP made r²SCAN+rVV10 single points on the same structures for 1099 steps of smaller fragments without spin. Its barriers differed from our DFT code's by a mean 0.004 eV (0.6% of their mean size), and by at most 0.03."], "outcome": "The top is a saddle that was converged on DFT's forces, with a negative curvature along its mode. DFT relaxations from its two sides gave the structures before and after it. Those could stop at 0.05 eV/Å, so either may be a shelf and no true minimum. It's the highest point of a path of several stages, not all of which DFT followed.", "top_above_the_reactants_eV": {"rev-vdW-DF2": 1.19, "r²SCAN+rVV10": 1.19, "optB88-vdW": 1.3, "RPBE": 1.94, "range": "0.75 eV, 53% of their mean size (0.11 eV without RPBE)"}, "reaction_energy_eV": {"rev-vdW-DF2": 0.74, "r²SCAN+rVV10": 0.77, "optB88-vdW": 0.73, "RPBE": 1.34, "range": "0.61 eV, 68% of their mean size (0.04 eV without RPBE)", "signs": "agree"}, "rates": {"about": "By transition-state theory, at kT/h over the highest in free energy of the top and the two sides, with no tunnelling, diffusion or count of equivalent paths. Where two fragments meet, a constant is per site, and is to be multiplied by both coverages. The adsorbate's atoms vibrate harmonically on a rigid slab, with imaginary modes and those under 50 cm⁻¹ raised to that, which understates the entropy of what is loosely bound.", "°C": [200, 300, 400], "forward": {"rev-vdW-DF2_zero_point_change_to_the_top_eV": -0.09, "rev-vdW-DF2_prefactor_over_the_top_at_300_°C_per_s": "3.5e+11", "log10_rate_constant_per_s": {"rev-vdW-DF2": [-0.2, 1.9, 3.3], "r²SCAN+rVV10": [-0.2, 1.9, 3.3], "optB88-vdW": [-1.3, 1.0, 2.6], "RPBE": [-8.1, -4.6, -2.2], "range": [7.9, 6.5, 5.5], "range_without_RPBE": [1.1, 0.9, 0.7]}}, "backward": {"rev-vdW-DF2_zero_point_change_to_the_top_eV": -0.16, "rev-vdW-DF2_prefactor_over_the_top_at_300_°C_per_s": "3.7e+12", "log10_rate_constant_per_s": {"rev-vdW-DF2": [9.4, 10.0, 10.4], "r²SCAN+rVV10": [9.7, 10.2, 10.6], "optB88-vdW": [8.2, 9.0, 9.6], "RPBE": [7.8, 8.7, 9.3], "range": [1.9, 1.5, 1.3], "range_without_RPBE": [1.5, 1.2, 1.0]}}}, "in_rev-vdW-DF2": {"apart": {"Rh(MeCp)*": "Rh to 3 Rh", "H*": "H to 3 Rh", "Rh*": "Rh to 3 Rh", "MeCpH*": "C to 1 Rh (×4)"}, "along_the_path": {"before": {"eV_against_the_top_on_the_structures_mesh": -0.84, "parting_Rh1–C13_Å": 2.03, "forming_C7–H15_Å": 2.58, "bonded": "Rh to 4 Rh; C to 1 Rh (×4); H to 3 Rh"}, "top": {"eV_against_the_top_on_the_structures_mesh": 0.0, "parting_Rh1–C13_Å": 2.04, "forming_C7–H15_Å": 1.46, "bonded": "Rh to 4 Rh; C to 1 Rh (×4); H to 1 Rh"}, "after": {"eV_against_the_top_on_the_structures_mesh": -0.17, "parting_Rh1–C13_Å": 2.03, "forming_C7–H15_Å": 1.15, "bonded": "Rh to 4 Rh; C to 1 Rh (×3); H to 1 Rh"}}, "at_the_top": {"bonds_to_the_slab_Å": {"Rh1–Rh(s)": [2.42, 2.46, 2.8, 3.09], "C6–Rh(s)": [2.17], "C7–Rh(s)": [2.2], "C9–Rh(s)": [2.17], "C11–Rh(s)": [2.17], "H15–Rh(s)": [1.62]}, "own_bonds_Å": {"C2–C6": 1.51, "C6–C7": 1.51, "C7–C9": 1.5, "C9–C11": 1.44, "Rh1–C13": 2.04, "C6–C13": 1.49, "C11–C13": 1.49}, "bader_charge_e": -0.1, "bader_charges_e": {"Rh1": 0.07, "C2": 0.02, "C6": -0.06, "C7": -0.09, "C9": -0.1, "C11": -0.07, "C13": -0.1}, "work_function_eV": {"clean": 5.43, "with_it": 4.22}, "d_band_centre_of_the_bonded_atoms_when_clean_eV": -1.77, "largest_move_of_a_slab_atom_Å": 0.29, "wavenumbers_cm-1": "848i 80 100 113 130 177 195 226 226 296 329 372 398 437 490 605 665 733 789 815 822 895 904 934 969 995 1033 1093 1100 1147 1185 1265 1272 1310 1351 1411 1417 1914 2673 2875 2880 2927 3001 3017 3086", "structure_Å": "Rh1 0.00 0.00 1.96; C2 3.39 -0.77 3.05; H3 3.07 0.28 3.02; H4 4.41 -0.81 2.62; H5 3.47 -1.08 4.11; C6 2.44 -1.67 2.30; C7 2.83 -3.13 2.21; H8 3.44 -3.47 3.07; C9 1.55 -3.90 2.10; H10 1.51 -4.96 2.38; C11 0.45 -2.99 2.33; H12 -0.52 -3.31 2.71; C13 0.99 -1.64 2.64; H14 0.72 -1.25 3.66; H15 4.09 -3.41 1.52; Rh(s) -0.82 -1.10 -0.03; Rh(s) -2.06 1.27 0.04; Rh(s) 2.00 -1.03 0.28; Rh(s) 0.65 1.34 -0.01; Rh(s) 3.34 -3.39 0.08; Rh(s) 0.60 -3.42 0.20"}}, "run_times": ["a search for a fragment's poses with the learned potential PET-MAD (78 atoms): 486 s on 16 vCPUs (Intel Xeon).", "a search for a step's saddles with the learned potential PET-MAD (79 atoms): 1,965 s on 16 vCPUs (AMD EPYC).", "rev-vdW-DF2 search for a saddle and its ends in our DFT code, with the learned potential PET-MAD choosing the steps (79 atoms): 1,432 s on 16 vCPUs (AMD EPYC).", "rev-vdW-DF2 relaxation of a slab in our DFT code (64 atoms): 27 s on 16 vCPUs (AMD EPYC).", "rev-vdW-DF2 single point on a slab in our DFT code, with a search for lower electronic states, 3 runs (64 to 79 atoms): 18 to 1,059 s each on 16 vCPUs (AMD EPYC, Intel Xeon).", "r²SCAN+rVV10 single point on a slab in our DFT code, with a search for lower electronic states, 2 runs (64 to 79 atoms): 101 to 644 s each on 16 vCPUs (AMD EPYC, Intel Xeon).", "optB88-vdW single point on a slab in our DFT code, with a search for lower electronic states, 2 runs (64 to 79 atoms): 40 to 81 s each on 16 vCPUs (AMD EPYC, Intel Xeon).", "RPBE single point on a slab in our DFT code, with a search for lower electronic states, 2 runs (64 to 79 atoms): 29 to 47 s each on 16 vCPUs (AMD EPYC).", "searches for saddles and their ends with a learned potential, and not DFT (79 atoms): 21 s on one shared H100.", "rev-vdW-DF2 force constants of an adsorbate by finite differences in our DFT code, 3 runs (79 atoms): 433 to 690 s each on 16 vCPUs (AMD EPYC)."]}